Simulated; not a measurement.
{"formula": "Mg0.375Zn0.625SiN2", "space_group": "Pna2_1", "property": "random alloy", "of": {"alloy": "Mg1-xZnxSiN2", "x": 0.625}, "method": {"name": "r²SCAN on a special quasirandom cell of 128 atoms, at 0 K and without the entropy of mixing; the gap is HSE06's without spin–orbit coupling, self-consistent on one k-point, plus what a dense mesh adds in the end members, and with degenerate band edges averaged", "program": "The DFT code, and icet 4.0 for the arrangement", "known_error": "In our tests on crystals other than halides to which it gave 4 to 6 eV, HSE06 missed 14 measured band gaps by 0.4 eV on average, nearly always too narrow, and 28 edges of absorption by as much, either way; in 15 alloys, mostly of tetrahedral semiconductors, its bowing was 0.2 eV off on average."}, "notes": ["The distances are means over each shared site's 4 nearest atoms.", "The formation energy is relative to hcp Mg, hcp Zn, diamond Si and N₂ molecules.", "Coordinates of k are in the reciprocal axes of the conventional cell."], "structure": {"cell": {"a": 5.248, "b": 6.324, "c": 5.01}, "sites": [[{"Mg": 0.375, "Zn": 0.625}, "4a", 0.0835, 0.1238, 0], ["Si", "4a", 0.0716, 0.6252, 0.0048], ["N", "4a", 0.0534, 0.5974, 0.351], ["N", "4a", 0.1087, 0.1535, 0.4114]], "relaxed_in": "r²SCAN", "starting_structure": "one between the relaxed MgSiN2 and ZnSiN2, both begun in the structure of MgSiN2, which is a calculated one from the Materials Project"}, "values": {"band_gap_eV": 5.04, "band_gap_with_spin_orbit_eV": 5.04, "gap_type": "indirect", "valence_top_at": "zone-boundary point k = (0, 0.5, 0.5)", "conduction_bottom_at": "Γ", "least_direct_gap_eV": 5.48, "bowing_at_this_x_eV": 0.31, "end_members_gaps_in_this_structure_eV": {"MgSiN2": 5.53, "ZnSiN2": 4.85}, "mixing_energy_meV_per_atom": -0.9, "interaction_parameter_eV_per_shared_site": -0.016, "formation_energy_eV_per_atom": -1.119, "density_g_per_cm3": 4.24, "volume_Å3_per_atom": 10.39, "volume_above_vegards_law_percent": 0.0, "mean_nearest_neighbour_distances_Å": {"Mg–N": 2.08, "Zn–N": 2.05}}, "ground_state": {"method": "r²SCAN", "program": "dft", "energy_above_hull_meV_per_atom": 0}, "notes_on_the_results": {"notes": ["The structure is the supercell's average, in MgSiN2's symmetry, and the atoms lie up to 0.06 Å from its sites. A learned potential took the relaxation's first steps, and DFT finished it."]}, "run_times": {"this_property": ["r²SCAN single point, 2 runs (16 atoms): 9 s (72 k-points, spin-polarised) and 10 s (240 k-points) on 4 vCPUs (AMD EPYC).", "r²SCAN relaxation (16 atoms, 72 k-points, 5 steps): 9 s on 4 vCPUs (AMD EPYC).", "r²SCAN single point with band energies (16 atoms, 72 k-points, bands at 93 k-points): 6 s on 16 vCPUs (AMD EPYC).", "r²SCAN single point with band energies (16 atoms, 72 k-points, bands at 15 k-points): 9 s on 4 vCPUs (AMD EPYC).", "The learned potential PET-MAD, first guess at the structure, which DFT may not use (16 atoms): 13 s on 4 vCPUs (Intel Xeon).", "r²SCAN single point, 4 runs (16 atoms): from 10 s (240 k-points) to 17 s (72 k-points, spin-polarised) on 4 vCPUs (AMD EPYC), summing to 59 s.", "r²SCAN relaxation (16 atoms, 72 k-points, 4 steps): 9 s on 4 vCPUs (AMD EPYC).", "r²SCAN relaxation (128 atoms, 2×2×2 k-mesh, 4 steps): 46 s on 16 vCPUs (AMD EPYC).", "r²SCAN single point with band energies, 2 runs: 8 s (16 atoms, 72 k-points, bands at 93 k-points) and 19 s (128 atoms, 1 k-point, bands at 3 k-points) on 16 vCPUs (AMD EPYC).", "r²SCAN single point with band energies, 5 runs (16 atoms): from 7 s (8 k-points, bands at 4 k-points) to 15 s (72 k-points, bands at 25 k-points) on 4 vCPUs (AMD EPYC), summing to 56 s.", "The learned potential PET-MAD, relaxations of the shaken end members, with the choice of their supercell (128 atoms): 40 s on 4 vCPUs (Intel Xeon).", "HSE06 single point with band energies, 4 runs (16 atoms, bands at 4 k-points): from 12 s (36 k-points) to 17 s (8 k-points) on 16 vCPUs (AMD EPYC), summing to 59 s.", "icet and the learned potential PET-MAD, search for a special quasirandom structure, and its relaxation to start DFT from (128 atoms): 39 s on 4 vCPUs (Intel Xeon).", "r²SCAN+SOC single point with band energies, 2 runs (16 atoms, 8 k-points, bands at 4 k-points): 17 to 18 s each on 4 vCPUs (AMD EPYC).", "HSE06 single point with unfolded bands (128 atoms, 1 k-point, bands at 3 k-points): 16 min on 16 vCPUs (AMD EPYC).", "Together these used 5.2 vCPU-hours.", "Its runs, timed or not, include those on its pure end members."]}}